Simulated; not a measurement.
{"formula": "MnCoZn", "space_group": "P3m1", "property": "Bader charges", "method": {"name": "r²SCAN, with Bader's analysis of the density", "program": "our DFT code", "known_error": "In our tests on over 100 crystals, our DFT code's and VASP's mean charges of an element differed by 0.01 e in the median, and by about 0.3 e at most, in perchlorates, where our DFT code's match a calculation with all the electrons."}, "notes": ["A Bader charge is not an oxidation state: in a salt it's usually smaller, and in an alloy it also counts how the atoms share the space.", "Our own script averages the atoms' charges, and gives any maximum of the density on a bond between two like atoms of a non-metal or metalloid to those atoms.", "Electrons between the atoms, as in an electride, count as an atom's unless the density has a maximum there.", "The remaining notes are on the crystal's structure and ground state.", "r²SCAN puts the magnetic metals Cr, Fe and Co too low in energy beside many of their compounds, so one that has been made can seem unstable, most of all where that element is among its competing phases.", "r²SCAN can give a metal moments that are too large, or that the real one lacks, and can choose the wrong order.", "r²SCAN's large moments on Mn made several metals' volumes over 5% too large in our tests."], "structure": {"cell": {"a": 4.143, "c": 2.569}, "sites": [["Mn", "1a", 0, 0, 0], ["Co", "1b", "1/3", "2/3", 0.303], ["Zn", "1c", "2/3", "1/3", 0.6127]], "relaxed_in": "r²SCAN", "starting_structure": "a calculated one from the Alexandria database"}, "values": {"mean_charges_e": {"Mn": 0.37, "Co": -0.3, "Zn": -0.07}, "mean_basin_volumes_Å3": {"Mn": 12.0, "Co": 13.3, "Zn": 12.8}}, "ground_state": {"method": "r²SCAN", "program": "our DFT code", "energy_above_hull_meV_per_atom": 113, "magnetic_order": "ferromagnetic"}, "run_times": {"this_property": ["Our DFT code, r²SCAN single point with Bader charges (3 atoms, 6,561 k-points, spin-polarised): 2.1 min on 4 vCPUs (Intel Xeon)."]}}